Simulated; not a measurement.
{"formula": "C8H8Cl2CoN2S2", "space_group": "C2/c", "property": "electric field gradients and quadrupole couplings", "method": {"name": "r²SCAN+rVV10", "program": "dft", "known_error": "In our tests on 74 crystals, none a known magnet or with a U, 83 quadrupole couplings lay typically 10% from the measured ones, but small ones can be far off, and in four salts with nearly degenerate d orbitals Fe's Mössbauer splittings were mostly 1.6 to 3 times too large."}, "notes": ["The gradients are for atoms at rest. Vzz is the tensor's principal value of largest size. A coupling is the size of eQVzz/h, for the isotope's tabulated quadrupole moment Q (Stone, IAEA, INDC(NDS)-0833, 2021). A site's number counts its element's sites in the structure's order.", "The gradients are those of the magnetic state, whose order, uneven filling of the orbitals or slight distortion can give a site a gradient or an asymmetry that the structure's symmetry forbids. Where it makes a site's atoms differ, the largest is given. An NQR line leaves out the hyperfine field of that order, which would split it.", "Our tests had no ²H, and no ¹⁴N in a molecule. Where water or a CH₃, NH₃ or NH₄ group turns, a measured coupling is an average, and can be far smaller.", "The remaining notes are on the crystal's structure and ground state.", "Without a U, the gap in r²SCAN+rVV10 of a compound with moments on an open d shell can be several times too narrow.", "r²SCAN+rVV10 can choose the wrong magnetic order, or give one to a crystal that really has none."], "caution": "Some of these results are doubtful; see the notes after them.", "structure": {"cell": {"a": 10.34, "b": 15.389, "c": 7.285, "beta": 102.85}, "sites": [["N", "8f", 0.2458, 0.1592, 0.1316], ["H", "4e", 0, 0.3266, 0.25], ["H", "4e", 0, 0.6482, 0.25], ["H", "8f", 0.1572, 0.1892, 0.0828], ["H", "8f", 0.2004, 0.4063, 0.41], ["H", "8f", 0.1906, 0.3122, 0.7577], ["Co", "4e", 0, 0.8744, 0.25], ["C", "4e", 0, 0.3969, 0.25], ["C", "4e", 0, 0.5778, 0.25], ["C", "8f", 0.1123, 0.4417, 0.3409], ["C", "8f", 0.1142, 0.4674, 0.838], ["C", "8f", 0.2369, 0.4206, 0.9246], ["S", "8f", 0.1487, 0.0284, 0.907], ["Cl", "8f", 0.0762, 0.2123, 0.5499]], "relaxed_in": "r²SCAN+rVV10", "starting_structure": "a measured one from the Crystallography Open Database"}, "values": {"sites": {"N": {"Vzz_1e21_V_per_m2": -5.31, "asymmetry": 0.4, "isotope": "14N", "quadrupole_coupling_size_MHz": 2.62, "highest_NQR_line_MHz": 2.23}, "H1": {"Vzz_1e21_V_per_m2": 2.84, "asymmetry": 0.06, "isotope": "2H", "quadrupole_coupling_size_MHz": 0.196, "highest_NQR_line_MHz": 0.15}, "H2": {"Vzz_1e21_V_per_m2": 2.76, "asymmetry": 0.11, "isotope": "2H", "quadrupole_coupling_size_MHz": 0.191, "highest_NQR_line_MHz": 0.149}, "H3": {"Vzz_1e21_V_per_m2": 3.32, "asymmetry": 0.16, "isotope": "2H", "quadrupole_coupling_size_MHz": 0.229, "highest_NQR_line_MHz": 0.181}, "H4": {"Vzz_1e21_V_per_m2": 2.76, "asymmetry": 0.05, "isotope": "2H", "quadrupole_coupling_size_MHz": 0.191, "highest_NQR_line_MHz": 0.145}, "H5": {"Vzz_1e21_V_per_m2": 3.19, "asymmetry": 0.16, "isotope": "2H", "quadrupole_coupling_size_MHz": 0.221, "highest_NQR_line_MHz": 0.175}, "Co": {"Vzz_1e21_V_per_m2": -5.41, "asymmetry": 0.93, "isotope": "59Co", "quadrupole_coupling_size_MHz": 54.9, "highest_NQR_line_MHz": 10.7}, "C1": {"Vzz_1e21_V_per_m2": 3.18, "asymmetry": 0.08}, "C2": {"Vzz_1e21_V_per_m2": 3.09, "asymmetry": 0.11}, "C3": {"Vzz_1e21_V_per_m2": 3.81, "asymmetry": 0.2}, "C4": {"Vzz_1e21_V_per_m2": 1.88, "asymmetry": 0.94}, "C5": {"Vzz_1e21_V_per_m2": 3.77, "asymmetry": 0.39}, "S": {"Vzz_1e21_V_per_m2": 17.6, "asymmetry": 0.48, "isotope": "33S", "quadrupole_coupling_size_MHz": 29.6, "highest_NQR_line_MHz": 15.4}, "Cl": {"Vzz_1e21_V_per_m2": 8.15, "asymmetry": 0.25, "Vzz_axis": "towards a neighbouring Co", "isotope": "35Cl", "quadrupole_coupling_size_MHz": 16.1, "highest_NQR_line_MHz": 8.14}}}, "ground_state": {"method": "r²SCAN+rVV10", "program": "dft", "energy_above_hull_meV_per_atom": 228, "magnetic_order": "ferromagnetic", "kind_of_order_is_decided_in_this_method": false}, "notes_on_the_results": {"notes": ["By Löwdin's projections, Cl's p orbital along the axis of Vzz holds 1.79 electrons, and the two across it 1.92 each on average. These counts move charge from anions to cations, so they compare only between sites with like neighbours, and to about 0.03 electron. In our tests an imbalance of under 0.2 electron followed the gradient poorly.", "Where the asymmetry is near 1, Vzz's sign and axis say little.", "The remaining notes are on the crystal's structure and ground state.", "Its volume ends 5% smaller than in the measured structure from which it began. The calculation leaves out thermal and zero-point expansion.", "The magnetic order is undecided, since the lowest states are too close to rank with confidence.", "The gap depends on the order: in r²SCAN+rVV10 and on the same k-points, another state, with opposed spins and no net moment, has a gap that is 0.05 eV wider."]}, "run_times": {"this_property": ["r²SCAN+rVV10 single point with electric field gradients (46 atoms, 80 k-points, spin-polarised): 80 s on 16 vCPUs (AMD EPYC).", "r²SCAN+rVV10 single point (46 atoms, 80 k-points, spin-polarised): 89 s on 16 vCPUs (AMD EPYC).", "Together these used 45 vCPU-minutes."]}}